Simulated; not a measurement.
{"formula": "PN2H", "space_group": "P2_12_12_1", "property": "Bader charges", "method": {"name": "r²SCAN, with Bader's analysis of the density", "program": "our DFT code", "known_error": "In our tests on over 100 crystals, our DFT code's and VASP's mean charges of an element differed by 0.01 e in the median, and by about 0.3 e at most, in perchlorates, where our DFT code's match a calculation with all the electrons."}, "notes": ["Sites are numbered by element in the order of the structure's list, and are given only where an element's atoms differ by 0.05 e or more.", "A Bader charge is not an oxidation state: in a salt it's usually smaller, and in an alloy it also counts how the atoms share the space.", "Our own script averages the atoms' charges, and gives any maximum of the density on a bond between two like atoms of a non-metal or metalloid to those atoms.", "The remaining notes are on the crystal's structure and ground state.", "The gap in r²SCAN is typically 20 to 30% too narrow, by our tests."], "structure": {"cell": {"a": 4.682, "b": 4.697, "c": 7.045}, "sites": [["P", "4a", 0.0191, 0.2395, 0.3849], ["N", "4a", 0.1473, 0.4827, 0.2359], ["N", "4a", 0.2134, 0.8986, 0.9894], ["H", "4a", 0.1467, 0.5492, 0.6944]], "relaxed_in": "r²SCAN", "starting_structure": "a calculated one from the Materials Project"}, "values": {"mean_charges_e": {"P": 3.67, "N": -2.07, "H": 0.47}, "charges_of_unlike_sites_e": {"N1": -1.96, "N2": -2.19}, "mean_basin_volumes_Å3": {"P": 3.3, "N": 16.2, "H": 3.0}}, "ground_state": {"method": "r²SCAN", "program": "our DFT code", "energy_above_hull_meV_per_atom": 0, "magnetic_order": "none"}, "run_times": {"this_property": ["Our DFT code, r²SCAN single point with Bader charges (16 atoms, 240 k-points): 25 s on 4 vCPUs (AMD EPYC)."]}}